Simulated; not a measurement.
{"formula": "Sr3Cu4Sb4", "space_group": "Immm", "property": "Bader charges", "method": {"name": "r²SCAN, with Bader's analysis of the density", "program": "our DFT code", "known_error": "In our tests on over 100 crystals, our DFT code's and VASP's mean charges of an element differed by 0.01 e in the median, and by about 0.3 e at most, in perchlorates, where our DFT code's match a calculation with all the electrons."}, "notes": ["Sites are numbered by element in the order of the structure's list, and are given only where an element's atoms differ by 0.05 e or more.", "A Bader charge is not an oxidation state: in a salt it's usually smaller, and in an alloy it also counts how the atoms share the space.", "Our own script averages the atoms' charges, and gives any maximum of the density on a bond between two like atoms of a non-metal or metalloid to those atoms.", "Electrons between the atoms, as in an electride, count as an atom's unless the density has a maximum there.", "The values leave out spin–orbit coupling."], "structure": {"cell": {"a": 4.749, "b": 7.089, "c": 15.228}, "sites": [["Sr", "2a", 0, 0, 0], ["Sr", "4j", 0.5, 0, 0.3676], ["Cu", "8l", 0, 0.3224, 0.3331], ["Sb", "4h", 0, 0.2027, 0.5], ["Sb", "4i", 0, 0, 0.2195]], "relaxed_in": "r²SCAN", "starting_structure": "a calculated one from the Open Quantum Materials Database"}, "values": {"mean_charges_e": {"Sr": 1.36, "Cu": -0.08, "Sb": -0.94}, "charges_of_unlike_sites_e": {"Sb1": -1.02, "Sb2": -0.85}, "mean_basin_volumes_Å3": {"Sr": 18.8, "Cu": 16.9, "Sb": 33.1}}, "ground_state": {"method": "r²SCAN", "program": "our DFT code", "energy_above_hull_meV_per_atom": 67, "magnetic_order": "none"}, "run_times": {"this_property": ["Our DFT code, r²SCAN single point with Bader charges (11 atoms, 432 k-points): 8 s on 16 vCPUs (AMD EPYC)."]}}